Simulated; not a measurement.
{"formula": "CeRuGe3", "space_group": "Pm-3n", "property": "magnetic ground state among collinear orders", "method": {"name": "r²SCAN", "program": "dft", "known_error": "On compounds of Ce, Yb and the actinides in our tests, it told rightly whether a magnet has a net moment or is an antiferromagnet in 29 of 41, and gave moments to 30 of 43 that have no magnetic order. Its competing phases and elements may have used any of our builds. Put on one zero, their energies agreed within 0.13 meV per atom in nine of ten, but about one magnetic run in fifty ended in another state."}, "notes": ["The moments are spins alone, and a site's is that within a sphere whose radius is about 0.4 of its atom's shortest bond.", "A label such as Ce1 counts that element's sites, in the structure's order.", "r²SCAN leaves the 4f electron of trivalent Ce at the Fermi level, which can make an insulator a metal. A partly filled 4f shell has several states in r²SCAN, and a calculation can end in one that is up to 0.1 eV per atom above the lowest.", "r²SCAN can give a metal moments that are too large, or that the real one lacks, and can choose the wrong order.", "The moment on Ce is the spin alone, without the orbital moment, which opposes the spin and is usually larger."], "caution": "Some of these results are doubtful; see the notes after them.", "values": {"magnetic_order": "antiferromagnetic", "kind_of_order_is_decided_in_this_method": true, "net_moment_μB_per_formula_unit": 0.0, "list_of_orders_from_another_structure_or_filling": [{"order": "the ground state's order (spins opposed in half of the Ce2–Ce2 pairs at 4.52 Å)", "energy_meV_per_magnetic_atom": -177}, {"order": "parallel spins (1.1 μB on only 1/4 of the Ce)", "energy_meV_per_magnetic_atom": 0}, {"order": "another order (1.1 μB on only 1/4 of the Ce)", "energy_meV_per_magnetic_atom": 13.2}, {"order": "no moments", "energy_meV_per_magnetic_atom": 282}]}, "structure": {"cell": {"a": 9.043}, "sites": [["Ce", "2a", 0, 0, 0], ["Ce", "6c", 0.25, 0, 0.5], ["Ru", "8e", 0.25, 0.25, 0.25], ["Ge", "24k", 0, 0.1552, 0.3275]], "relaxed_in": "r²SCAN", "starting_structure": "a calculated one from the Materials Project"}, "ground_state": {"method": "r²SCAN", "program": "dft", "energy_above_hull_meV_per_atom": 0}, "notes_on_the_results": {"notes": ["By their coarse meshes of k-points, the list's energies can be several meV off.", "Spins are opposed in half of the Ce1–Ce1 pairs at 7.83 Å and in 2/3 at 9.04 Å. The spins form alternating (110) layers, 6.4 Å apart.", "This is the lowest state found from four collinear starts. The list's distances and energies, per magnetic atom, are from rougher runs with fewer k-points, on the structure to which parallel spins first relaxed. With the two compared states relaxed and with the full k-points, this state lies 22 meV per magnetic atom below parallel spins. The atoms that count as magnetic here are 1/4 of the Ce.", "Parallel spins gain 151 meV per magnetic atom by a distortion that changes the crystal's symmetry, to which an opposed order led, and the comparison allows for that. Much of that gain may come from another filling of the f orbitals, and not from the atoms' moves.", "The list is from before parallel spins gained 151 meV per magnetic atom, so its differences hold much of that gain, and aren't couplings of the spins."]}}